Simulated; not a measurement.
{"series": "A free film of a compound in the phase tetragonal (P4₂/nmc) with (101) faces, 6 layers of cations thick, at its crystal's own lattice, bare, doped with 1 × (1 Y for the host's cation and 1 interstitial H) in the cell", "what_changes": "the compound", "about": "These values are gathered from the members' own records, and the series may have further members that aren't given here. A pair of members is compared in the methods that have both. The methods disagree on it if two put it in opposite orders, each by more than any stated margin, and it's otherwise too close to tell if one is within that margin. Signs are counted likewise. A percentage is null where the mean size is within the margin. Agreement between methods doesn't show that they're right.", "quantities": [{"quantity": "the segregation energy from the middle to the top layer, in eV for each atom of the first-named dopant", "methods_and_checks": ["Single points, in VASP unless another code is named, on r²SCAN+rVV10 structures that the learned potential PET-MAD searched, at 0 K with static nuclei. One-shot HSE06 is HSE06's energy and levels on r²SCAN+rVV10's orbitals, without self-consistency. Each member is in the lowest form that was found to keep its phase and its dopants' depth, and their sites in those needn't be alike. r²SCAN+rVV10's segregation energies, against 4 estimated from annealed surfaces (Y in ZrO2 and Al2O3, Ca in MgO and Mg in Al2O3): 143% off on average (our mark is 50%), and 3 are too large in size; 4 of 4 have the right sign. This missed our marks. Their trends across dopants, and the solution energies, are unchecked. A search with twice the effort, from another seed, found a lower form, by over 0.05 eV a cell, in 3 of 35 of the dopants' depths that keep their phase. The largest gain was 1.05 eV a cell, or 70% of their mean solution energy."], "members": [{"member": "HfO2", "note": "Its record lists doubts.", "r²SCAN+rVV10": -2.389, "r²SCAN": -2.3, "PBEsol": -2.16, "LDA": -2.275, "one-shot HSE06": -2.311}, {"member": "ZrO2", "note": "Its record lists doubts.", "r²SCAN+rVV10": -1.998, "r²SCAN": -1.912, "PBEsol": -1.844, "LDA": -2.015, "one-shot HSE06": -1.961}, {"member": "Hf0.5Zr0.5O2", "note": "Its record lists doubts.", "r²SCAN+rVV10": -2.173, "r²SCAN": -2.097, "PBEsol": -2.041, "LDA": -2.174, "one-shot HSE06": -2.168}], "agreement": {"margin": 0.03, "all methods": {"on_each_member's_sign": {"agree": 3, "disagree": 0}, "on_each_pair's_order": {"agree": 3, "disagree": 0}}, "r²SCAN against r²SCAN+rVV10": {"on_each_member's_sign": {"agree": 3, "disagree": 0}, "on_each_pair's_order": {"agree": 3, "disagree": 0}, "mean_difference": 0.0837, "mean_absolute_difference_as_percent_of_the_mean_size": 3.8, "mean_absolute_difference_in_changes_between_members_as_percent_of_their_mean_size": 3.3}, "PBEsol against r²SCAN+rVV10": {"on_each_member's_sign": {"agree": 3, "disagree": 0}, "on_each_pair's_order": {"agree": 3, "disagree": 0}, "mean_difference": 0.172, "mean_absolute_difference_as_percent_of_the_mean_size": 7.9, "mean_absolute_difference_in_changes_between_members_as_percent_of_their_mean_size": 24.8}, "LDA against r²SCAN+rVV10": {"on_each_member's_sign": {"agree": 3, "disagree": 0}, "on_each_pair's_order": {"agree": 3, "disagree": 0}, "mean_difference": 0.032, "mean_absolute_difference_as_percent_of_the_mean_size": 2.0, "mean_absolute_difference_in_changes_between_members_as_percent_of_their_mean_size": 33.5}, "one-shot HSE06 against r²SCAN+rVV10": {"on_each_member's_sign": {"agree": 3, "disagree": 0}, "on_each_pair's_order": {"agree": 3, "disagree": 0}, "mean_difference": 0.04, "mean_absolute_difference_as_percent_of_the_mean_size": 1.8, "mean_absolute_difference_in_changes_between_members_as_percent_of_their_mean_size": 18.7}}}, {"quantity": "the segregation energy from the middle to the second layer, in eV for each atom of the first-named dopant", "methods_and_checks": ["Single points, in VASP unless another code is named, on r²SCAN+rVV10 structures that the learned potential PET-MAD searched, at 0 K with static nuclei. One-shot HSE06 is HSE06's energy and levels on r²SCAN+rVV10's orbitals, without self-consistency. Each member is in the lowest form that was found to keep its phase and its dopants' depth, and their sites in those needn't be alike. r²SCAN+rVV10's segregation energies, against 4 estimated from annealed surfaces (Y in ZrO2 and Al2O3, Ca in MgO and Mg in Al2O3): 143% off on average (our mark is 50%), and 3 are too large in size; 4 of 4 have the right sign. This missed our marks. Their trends across dopants, and the solution energies, are unchecked. A search with twice the effort, from another seed, found a lower form, by over 0.05 eV a cell, in 3 of 35 of the dopants' depths that keep their phase. The largest gain was 1.05 eV a cell, or 70% of their mean solution energy."], "members": [{"member": "HfO2", "note": "Its record lists doubts.", "r²SCAN+rVV10": -0.646, "r²SCAN": -0.662, "PBEsol": -0.646, "LDA": -0.703, "one-shot HSE06": -0.729}, {"member": "ZrO2", "note": "Its record lists doubts.", "r²SCAN+rVV10": -0.282, "r²SCAN": -0.274, "PBEsol": -0.366, "LDA": -0.468, "one-shot HSE06": -0.381}, {"member": "Hf0.5Zr0.5O2", "note": "Its record lists doubts.", "r²SCAN+rVV10": -0.408, "r²SCAN": -0.442, "PBEsol": -0.53, "LDA": -0.524, "one-shot HSE06": -0.553}], "agreement": {"margin": 0.03, "all methods": {"on_each_member's_sign": {"agree": 3, "disagree": 0}, "on_each_pair's_order": {"agree": 3, "disagree": 0}}, "r²SCAN against r²SCAN+rVV10": {"on_each_member's_sign": {"agree": 3, "disagree": 0}, "on_each_pair's_order": {"agree": 3, "disagree": 0}, "mean_difference": -0.014, "mean_absolute_difference_as_percent_of_the_mean_size": 4.3, "mean_absolute_difference_in_changes_between_members_as_percent_of_their_mean_size": 11.5}, "PBEsol against r²SCAN+rVV10": {"on_each_member's_sign": {"agree": 3, "disagree": 0}, "on_each_pair's_order": {"agree": 3, "disagree": 0}, "mean_difference": -0.0687, "mean_absolute_difference_as_percent_of_the_mean_size": 15.4, "mean_absolute_difference_in_changes_between_members_as_percent_of_their_mean_size": 33.5}, "LDA against r²SCAN+rVV10": {"on_each_member's_sign": {"agree": 3, "disagree": 0}, "on_each_pair's_order": {"agree": 3, "disagree": 0}, "mean_difference": -0.12, "mean_absolute_difference_as_percent_of_the_mean_size": 26.9, "mean_absolute_difference_in_changes_between_members_as_percent_of_their_mean_size": 35.4}, "one-shot HSE06 against r²SCAN+rVV10": {"on_each_member's_sign": {"agree": 3, "disagree": 0}, "on_each_pair's_order": {"agree": 3, "disagree": 0}, "mean_difference": -0.109, "mean_absolute_difference_as_percent_of_the_mean_size": 24.5, "mean_absolute_difference_in_changes_between_members_as_percent_of_their_mean_size": 17.0}}}, {"quantity": "the segregation energy from the second to the top layer, in eV for each atom of the first-named dopant", "methods_and_checks": ["Single points, in VASP unless another code is named, on r²SCAN+rVV10 structures that the learned potential PET-MAD searched, at 0 K with static nuclei. One-shot HSE06 is HSE06's energy and levels on r²SCAN+rVV10's orbitals, without self-consistency. Each member is in the lowest form that was found to keep its phase and its dopants' depth, and their sites in those needn't be alike. r²SCAN+rVV10's segregation energies, against 4 estimated from annealed surfaces (Y in ZrO2 and Al2O3, Ca in MgO and Mg in Al2O3): 143% off on average (our mark is 50%), and 3 are too large in size; 4 of 4 have the right sign. This missed our marks. Their trends across dopants, and the solution energies, are unchecked. A search with twice the effort, from another seed, found a lower form, by over 0.05 eV a cell, in 3 of 35 of the dopants' depths that keep their phase. The largest gain was 1.05 eV a cell, or 70% of their mean solution energy."], "members": [{"member": "HfO2", "note": "Its record lists doubts.", "r²SCAN+rVV10": -1.742, "r²SCAN": -1.638, "PBEsol": -1.513, "LDA": -1.572, "one-shot HSE06": -1.582}, {"member": "ZrO2", "note": "Its record lists doubts.", "r²SCAN+rVV10": -1.717, "r²SCAN": -1.639, "PBEsol": -1.478, "LDA": -1.546, "one-shot HSE06": -1.58}, {"member": "Hf0.5Zr0.5O2", "note": "Its record lists doubts.", "r²SCAN+rVV10": -1.765, "r²SCAN": -1.654, "PBEsol": -1.511, "LDA": -1.65, "one-shot HSE06": -1.615}], "agreement": {"margin": 0.03, "all methods": {"on_each_member's_sign": {"agree": 3, "disagree": 0}, "on_each_pair's_order": {"agree": 0, "disagree": 0, "too_close_to_tell": 3}}, "r²SCAN against r²SCAN+rVV10": {"on_each_member's_sign": {"agree": 3, "disagree": 0}, "on_each_pair's_order": {"agree": 0, "disagree": 0, "too_close_to_tell": 3}, "mean_difference": 0.0977, "mean_absolute_difference_as_percent_of_the_mean_size": 5.6, "mean_absolute_difference_in_changes_between_members_as_percent_of_their_mean_size": 68.8}, "PBEsol against r²SCAN+rVV10": {"on_each_member's_sign": {"agree": 3, "disagree": 0}, "on_each_pair's_order": {"agree": 1, "disagree": 0, "too_close_to_tell": 2}, "mean_difference": 0.241, "mean_absolute_difference_as_percent_of_the_mean_size": 13.8, "mean_absolute_difference_in_changes_between_members_as_percent_of_their_mean_size": 52.1}, "LDA against r²SCAN+rVV10": {"on_each_member's_sign": {"agree": 3, "disagree": 0}, "on_each_pair's_order": {"agree": 1, "disagree": 0, "too_close_to_tell": 2}, "mean_difference": 0.152, "mean_absolute_difference_as_percent_of_the_mean_size": 8.7, "mean_absolute_difference_in_changes_between_members_as_percent_of_their_mean_size": 116.7}, "one-shot HSE06 against r²SCAN+rVV10": {"on_each_member's_sign": {"agree": 3, "disagree": 0}, "on_each_pair's_order": {"agree": 1, "disagree": 0, "too_close_to_tell": 2}, "mean_difference": 0.149, "mean_absolute_difference_as_percent_of_the_mean_size": 8.6, "mean_absolute_difference_in_changes_between_members_as_percent_of_their_mean_size": 47.9}}}, {"quantity": "the solution energy in the middle, against the dopants' and the host's own compounds and free H2O at 0 K, in eV for each atom of the first-named dopant", "methods_and_checks": ["Single points, in VASP unless another code is named, on r²SCAN+rVV10 structures that the learned potential PET-MAD searched, at 0 K with static nuclei. One-shot HSE06 is HSE06's energy and levels on r²SCAN+rVV10's orbitals, without self-consistency. Each member is in the lowest form that was found to keep its phase and its dopants' depth, and their sites in those needn't be alike. r²SCAN+rVV10's segregation energies, against 4 estimated from annealed surfaces (Y in ZrO2 and Al2O3, Ca in MgO and Mg in Al2O3): 143% off on average (our mark is 50%), and 3 are too large in size; 4 of 4 have the right sign. This missed our marks. Their trends across dopants, and the solution energies, are unchecked. A search with twice the effort, from another seed, found a lower form, by over 0.05 eV a cell, in 3 of 35 of the dopants' depths that keep their phase. The largest gain was 1.05 eV a cell, or 70% of their mean solution energy."], "members": [{"member": "HfO2", "note": "Its record lists doubts.", "r²SCAN+rVV10": 0.321, "r²SCAN": 0.352, "PBEsol": 0.329, "LDA": 0.142, "one-shot HSE06": 0.459}, {"member": "ZrO2", "note": "Its record lists doubts.", "r²SCAN+rVV10": 0.139, "r²SCAN": 0.159, "PBEsol": 0.148, "LDA": 0.054, "one-shot HSE06": 0.253}, {"member": "Hf0.5Zr0.5O2", "note": "Its record lists doubts.", "r²SCAN+rVV10": 0.135, "r²SCAN": 0.176, "PBEsol": 0.22, "LDA": 0.066, "one-shot HSE06": 0.335}], "agreement": {"margin": 0.03, "all methods": {"on_each_member's_sign": {"agree": 3, "disagree": 0}, "on_each_pair's_order": {"agree": 2, "disagree": 0, "too_close_to_tell": 1}}, "r²SCAN against r²SCAN+rVV10": {"on_each_member's_sign": {"agree": 3, "disagree": 0}, "on_each_pair's_order": {"agree": 2, "disagree": 0, "too_close_to_tell": 1}, "mean_difference": 0.0307, "mean_absolute_difference_as_percent_of_the_mean_size": 15.5, "mean_absolute_difference_in_changes_between_members_as_percent_of_their_mean_size": 11.3}, "PBEsol against r²SCAN+rVV10": {"on_each_member's_sign": {"agree": 3, "disagree": 0}, "on_each_pair's_order": {"agree": 2, "disagree": 0, "too_close_to_tell": 1}, "mean_difference": 0.034, "mean_absolute_difference_as_percent_of_the_mean_size": 17.1, "mean_absolute_difference_in_changes_between_members_as_percent_of_their_mean_size": 41.4}, "LDA against r²SCAN+rVV10": {"on_each_member's_sign": {"agree": 3, "disagree": 0}, "on_each_pair's_order": {"agree": 2, "disagree": 0, "too_close_to_tell": 1}, "mean_difference": -0.111, "mean_absolute_difference_as_percent_of_the_mean_size": 56.0, "mean_absolute_difference_in_changes_between_members_as_percent_of_their_mean_size": 59.1}, "one-shot HSE06 against r²SCAN+rVV10": {"on_each_member's_sign": {"agree": 3, "disagree": 0}, "on_each_pair's_order": {"agree": 2, "disagree": 0, "too_close_to_tell": 1}, "mean_difference": 0.151, "mean_absolute_difference_as_percent_of_the_mean_size": 76.0, "mean_absolute_difference_in_changes_between_members_as_percent_of_their_mean_size": 46.2}}}, {"quantity": "the solution energy in the top layer, against the dopants' and the host's own compounds and free H2O at 0 K, in eV for each atom of the first-named dopant", "methods_and_checks": ["Single points, in VASP unless another code is named, on r²SCAN+rVV10 structures that the learned potential PET-MAD searched, at 0 K with static nuclei. One-shot HSE06 is HSE06's energy and levels on r²SCAN+rVV10's orbitals, without self-consistency. Each member is in the lowest form that was found to keep its phase and its dopants' depth, and their sites in those needn't be alike. r²SCAN+rVV10's segregation energies, against 4 estimated from annealed surfaces (Y in ZrO2 and Al2O3, Ca in MgO and Mg in Al2O3): 143% off on average (our mark is 50%), and 3 are too large in size; 4 of 4 have the right sign. This missed our marks. Their trends across dopants, and the solution energies, are unchecked. A search with twice the effort, from another seed, found a lower form, by over 0.05 eV a cell, in 3 of 35 of the dopants' depths that keep their phase. The largest gain was 1.05 eV a cell, or 70% of their mean solution energy."], "members": [{"member": "HfO2", "note": "Its record lists doubts.", "r²SCAN+rVV10": -2.067, "r²SCAN": -1.947, "PBEsol": -1.831, "LDA": -2.132, "one-shot HSE06": -1.852}, {"member": "ZrO2", "note": "Its record lists doubts.", "r²SCAN+rVV10": -1.86, "r²SCAN": -1.753, "PBEsol": -1.696, "LDA": -1.961, "one-shot HSE06": -1.708}, {"member": "Hf0.5Zr0.5O2", "note": "Its record lists doubts.", "r²SCAN+rVV10": -2.038, "r²SCAN": -1.92, "PBEsol": -1.821, "LDA": -2.108, "one-shot HSE06": -1.832}], "agreement": {"margin": 0.03, "all methods": {"on_each_member's_sign": {"agree": 3, "disagree": 0}, "on_each_pair's_order": {"agree": 2, "disagree": 0, "too_close_to_tell": 1}}, "r²SCAN against r²SCAN+rVV10": {"on_each_member's_sign": {"agree": 3, "disagree": 0}, "on_each_pair's_order": {"agree": 2, "disagree": 0, "too_close_to_tell": 1}, "mean_difference": 0.115, "mean_absolute_difference_as_percent_of_the_mean_size": 5.8, "mean_absolute_difference_in_changes_between_members_as_percent_of_their_mean_size": 6.3}, "PBEsol against r²SCAN+rVV10": {"on_each_member's_sign": {"agree": 3, "disagree": 0}, "on_each_pair's_order": {"agree": 2, "disagree": 0, "too_close_to_tell": 1}, "mean_difference": 0.206, "mean_absolute_difference_as_percent_of_the_mean_size": 10.3, "mean_absolute_difference_in_changes_between_members_as_percent_of_their_mean_size": 34.8}, "LDA against r²SCAN+rVV10": {"on_each_member's_sign": {"agree": 3, "disagree": 0}, "on_each_pair's_order": {"agree": 2, "disagree": 0, "too_close_to_tell": 1}, "mean_difference": -0.0787, "mean_absolute_difference_as_percent_of_the_mean_size": 4.0, "mean_absolute_difference_in_changes_between_members_as_percent_of_their_mean_size": 17.4}, "one-shot HSE06 against r²SCAN+rVV10": {"on_each_member's_sign": {"agree": 3, "disagree": 0}, "on_each_pair's_order": {"agree": 2, "disagree": 0, "too_close_to_tell": 1}, "mean_difference": 0.191, "mean_absolute_difference_as_percent_of_the_mean_size": 9.6, "mean_absolute_difference_in_changes_between_members_as_percent_of_their_mean_size": 30.4}}}, {"quantity": "the change in the top's vacuum level over the bottom's, with the dopants in the top layer, in eV", "methods_and_checks": ["Single points, in VASP unless another code is named, on r²SCAN+rVV10 structures that the learned potential PET-MAD searched, at 0 K with static nuclei. One-shot HSE06 is HSE06's energy and levels on r²SCAN+rVV10's orbitals, without self-consistency. Each member is in the lowest form that was found to keep its phase and its dopants' depth, and their sites in those needn't be alike. It hasn't been checked against measurements. A search with twice the effort, from another seed, found a lower form, by over 0.05 eV a cell, in 3 of 35 of the dopants' depths that keep their phase. The largest gain was 1.05 eV a cell, or 70% of their mean solution energy. A doped film often has several nearly tied forms, and which is lowest can change the vacuum's step by 1 eV, or as much as its whole size."], "members": [{"member": "HfO2", "note": "Its record lists doubts.", "r²SCAN+rVV10": -1.47, "r²SCAN": -1.47, "PBEsol": -1.42, "LDA": -1.45}, {"member": "ZrO2", "note": "Its record lists doubts.", "r²SCAN+rVV10": -1.27, "r²SCAN": -1.27, "PBEsol": -1.24, "LDA": -1.26}, {"member": "Hf0.5Zr0.5O2", "note": "Its record lists doubts.", "r²SCAN+rVV10": -1.33, "r²SCAN": -1.33, "PBEsol": -1.29, "LDA": -1.33}], "agreement": {"margin": 0.05, "all methods": {"on_each_member's_sign": {"agree": 3, "disagree": 0}, "on_each_pair's_order": {"agree": 2, "disagree": 0, "too_close_to_tell": 1}}, "r²SCAN against r²SCAN+rVV10": {"on_each_member's_sign": {"agree": 3, "disagree": 0}, "on_each_pair's_order": {"agree": 3, "disagree": 0}, "mean_difference": 0.0, "mean_absolute_difference_as_percent_of_the_mean_size": 0.0, "mean_absolute_difference_in_changes_between_members_as_percent_of_their_mean_size": 0.0}, "PBEsol against r²SCAN+rVV10": {"on_each_member's_sign": {"agree": 3, "disagree": 0}, "on_each_pair's_order": {"agree": 2, "disagree": 0, "too_close_to_tell": 1}, "mean_difference": 0.04, "mean_absolute_difference_as_percent_of_the_mean_size": 2.9, "mean_absolute_difference_in_changes_between_members_as_percent_of_their_mean_size": 10.0}, "LDA against r²SCAN+rVV10": {"on_each_member's_sign": {"agree": 3, "disagree": 0}, "on_each_pair's_order": {"agree": 3, "disagree": 0}, "mean_difference": 0.01, "mean_absolute_difference_as_percent_of_the_mean_size": 0.7, "mean_absolute_difference_in_changes_between_members_as_percent_of_their_mean_size": 10.0}}}]}